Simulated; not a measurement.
{"formula": "TaO2", "space_group": "I4_1/a", "property": "electronic permittivity and Born charges", "method": {"name": "HSE06 perturbation theory, with the ions held, on the structure from r²SCAN", "program": "dft", "known_error": "In our tests of HSE06 on 19 crystals without moments, the electronic permittivity was typically 2% from the measured one, and at worst 35% too low."}, "notes": ["The indices and the reflectance, at normal incidence, hold well below the gap and above the vibrations, and the polarisability is by Clausius and Mossotti's relation. A single permittivity is a mean over directions, and the single index and the reflectance follow from the mean electronic permittivity. The principal indices are listed lowest first, and the birefringence is their spread.", "Tensors have x along a and y in the plane of a and b, and a Born tensor is that of the atom at its site's listed position, with a row for each direction of the field. An element's sites are numbered in the structure's order.", "The structure's stability wasn't tested in HSE06.", "The values leave out spin–orbit coupling."], "caution": "Some of these results are doubtful; see the notes after them.", "structure": {"origin_choice": 2, "cell": {"a": 9.696, "c": 5.95}, "sites": [["Ta", "16f", 0.0107, 0.0064, 0.2749], ["O", "16f", 0.102, 0.4019, 0.0077], ["O", "16f", 0.1099, 0.3844, 0.4852]], "relaxed_in": "r²SCAN", "starting_structure": "a guess, made by putting other elements into another crystal's structure, and relaxing or resizing it with learned potentials"}, "values": {"electronic_permittivity": 7.71, "refractive_index": 2.78, "principal_refractive_indices": [2.699, 2.699, 2.926], "birefringence": 0.227, "reflectance_below_the_gap": 0.221, "electronic_polarisability_Å3_per_formula_unit": 5.77, "electronic_permittivity_tensor": [[7.29, 0, 0], [0, 7.29, 0], [0, 0, 8.56]], "born_charges_e": [{"site": "Ta", "mean": 4.93, "tensor": [[5.39, 2.08, 0.37], [2.01, 5.45, -0.6], [1.1, -0.51, 3.93]]}, {"site": "O1", "mean": -2.92, "tensor": [[-2.63, 1.33, -0.19], [1.42, -2.64, 0.05], [0.99, -0.58, -3.48]]}, {"site": "O2", "mean": -2.01, "tensor": [[-2.68, 1.5, 0.8], [1.48, -2.9, -0.63], [-0.03, 0.25, -0.45]]}]}, "ground_state": {"method": "r²SCAN", "program": "dft", "energy_above_hull_meV_per_atom": 40, "magnetic_order": "none"}, "notes_on_the_results": {"notes": ["Where the gap without exact exchange is narrow or closed, as it is here, HSE06's electronic permittivity can be far off.", "The remaining notes are on the crystal's structure and ground state.", "In r²SCAN, a gap as narrow as this crystal's is often half the real one, or less."]}, "run_times": {"this_property": ["HSE06 single point (24 atoms, 32 k-points): 20 s on 16 vCPUs (AMD EPYC).", "HSE06 DFPT permittivity and Born charges with their ground state (24 atoms, 32 k-points, further k-points of its own for the field's response): 2.3 min on 32 vCPUs (Intel Xeon).", "Together these used 79 vCPU-minutes."]}}